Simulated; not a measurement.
{"formula": "Am2Sn2O7", "space_group": "Fd-3m", "property": "Mössbauer parameters", "of": {"nucleus": "119Sn"}, "method": {"name": "r²SCAN", "program": "dft", "known_error": "In our tests its isomer shifts missed 27 measured ones by 0.12 mm/s on average, and its splittings were typically a quarter off, and too large for tin(II)."}, "notes": ["The parameters are for atoms at rest. Velocities are for the γ ray of 23.87 keV. The splitting has the sign of eQVzz, for the excited level's tabulated quadrupole moment Q of −132 mb (Stone, IAEA, INDC(NDS)-0833, 2021).", "The hyperfine field rests on the calculated magnetic order, leaves out its orbital and dipolar parts, and isn't given as a value. At Sb in Pd₂MnSb it was 15% too large (Phys. Rev. C 13, OSTI 7362589).", "The isomer shift is against CaSnO₃ or SnO₂, from the density at the nucleus by a straight line that is fitted to the measured shifts of 27 sites. How well it ranks similar crystals hasn't been tested.", "Spin–orbit coupling is left out, which can move the gradients at and beside Am and Sn. In our tests it moved some heavy elements' by next to nothing, and Bi's in Bi₂Se₃ by over half.", "The gradients are those of the magnetic state, whose order, uneven filling of the orbitals or slight distortion can give a site a gradient or an asymmetry that the structure's symmetry forbids.", "The remaining notes are on the crystal's structure and ground state.", "Nearly all the compounds of Am from which the hull is built are copies of like elements' compounds, so a missing competing phase is likelier than usual.", "A partly filled 5f shell has several states in r²SCAN, and a calculation can end in one that is up to 0.1 eV per atom above the lowest, with another gap and another ranking of the magnetic orders. In our tests against measurement, r²SCAN bound trivalent americium too weakly, by about 0.8 eV for each Am atom, and tetravalent by 0.4. So it can make americium divalent where it really isn't.", "The ground state's moments on americium are the spins alone, without the orbital moments that spin–orbit coupling brings. In trivalent americium, the usual kind, the orbital moment cancels the spin, so americium may really have no moment.", "r²SCAN puts the filled 5f levels of americium too high and the empty ones too low, so the real gap may be much wider than r²SCAN's, as it was by 1.5 to 2 eV in our tests of three dioxides.", "The ground state's two gaps alone don't show whether spin–orbit coupling has inverted the bands.", "With spin–orbit coupling a gap in r²SCAN is usually too narrow, unless the bands are inverted, so it needn't be nearer the real one than the gap without.", "r²SCAN can choose the wrong magnetic order, or give one to a crystal that really has none."], "structure": {"origin_choice": 2, "cell": {"a": 10.571}, "sites": [["Am", "16c", 0, 0, 0], ["Sn", "16d", 0.5, 0.5, 0.5], ["O", "8a", 0.125, 0.125, 0.125], ["O", "48f", 0.4165, 0.125, 0.125]], "relaxed_in": "r²SCAN", "starting_structure": "a guess, made by putting other elements into another crystal's structure, with its cell estimated from like compounds, by learned potentials and a fit to DFT's volumes"}, "values": {"sites": {"Sn": {"isomer_shift_mm_per_s": 0.14, "quadrupole_splitting_mm_per_s": -0.63, "Vzz_1e21_V_per_m2": 7.61, "asymmetry": 0, "Vzz_axis": "along ⟨111⟩", "contact_hyperfine_field_T": null}}}, "ground_state": {"method": "r²SCAN", "program": "dft", "energy_above_hull_meV_per_atom": 0, "magnetic_order": "ferromagnetic"}, "notes_on_the_results": {"notes": ["At Sn the calculation gives a contact hyperfine field of +16.5 T, counted as positive along the crystal's net spin moment.", "By Löwdin's projections, Sn's valence shell holds 0.80 s and 1.45 p electrons, of which the p orbital along the axis of Vzz holds 0.47 electrons, and the two across it 0.49 each on average. These counts move charge from anions to cations, so they compare only between sites with like neighbours, and to about 0.03 electron. In our tests an imbalance of under 0.2 electron followed the gradient poorly. In a few test crystals an s electron was worth about +3.6 mm/s of shift, and a p electron −0.4."]}, "run_times": {"this_property": ["r²SCAN single point with electric field gradients (22 atoms, 128 k-points, spin-polarised): 72 s on 4 vCPUs (Intel Xeon).", "r²SCAN single point (22 atoms, 128 k-points, spin-polarised): 1.7 min on 4 vCPUs (Intel Xeon).", "Together these used 12 vCPU-minutes."]}}